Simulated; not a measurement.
{"formula": "CsLiCd2Br6", "space_group": "C2/c", "property": "orbital make-up of the electronic states", "method": {"name": "r²SCAN+rVV10, with Löwdin's projections of the states", "program": "our DFT code", "known_error": "In our tests on 61 crystals, our DFT code and VASP agreed within 0.05 eV on a centre and 1 point on a share nine times in ten, but another choice of orbitals often changes a share by 10 to 60% of itself, and typically moves a centre by 0.1 eV, or by 0.3 for an early metal's d and 0.7 for a metal's p."}, "notes": ["Our DFT code projects the states on free atoms' orbitals, made orthogonal by Löwdin's method, and our own script averages over energy, so counts and shares are approximate.", "A shell's centre is the mean energy of the middle 80% of its filled states, over all its element's atoms, and its marks are the means around their 10% and 90% points. Its count includes its share of the bonds, so a formally empty shell has one too.", "In our tests against measurement (in arXiv:1505.05245 and arXiv:2007.11150), r²SCAN put the d states of Zn and Cd 1.6 to 3.2 eV too high.", "Energies are from the valence-band top, and states are counted down to −17 eV. A shell may have gaps between its marks, so its centre is a mean and needn't be a level. Weight in a distant band can pull a mark far out, and the centre too.", "The shares of the highest filled and the lowest empty state are means over any states that are degenerate with them. Those within 0.3 eV can differ, since a flatter band nearby can outweigh that state.", "The empty d shell of Cs isn't projected on, so the other atoms' shares take in part of that weight.", "These states are calculated without spin–orbit coupling, which would split Br 4p and Cs 5p.", "The remaining notes are on the crystal's structure and ground state.", "The gap of a halide in r²SCAN+rVV10 is typically 25 to 35% too narrow, by our tests."], "caution": "Some of these results are doubtful; see the notes after them.", "values": {"filled_shells": {"Cs 5p": {"electrons_per_atom": 6.0, "centre_eV": -6.34, "lower_mark_eV": -6.4, "upper_mark_eV": -6.2}, "Cd 4d": {"electrons_per_atom": 10.0, "centre_eV": -7.05, "lower_mark_eV": -7.2, "upper_mark_eV": -6.9}, "Br 4p": {"electrons_per_atom": 5.7, "centre_eV": -1.23, "lower_mark_eV": -2.9, "upper_mark_eV": -0.3}}, "shares_within_0.3_eV_of_the_valence_band_top_percent": {"Br 4p": 96, "Cd 4d": 3, "the rest": 1}, "shares_within_0.3_eV_of_the_conduction_band_bottom_percent": {"Br 4p": 18, "the rest": 82}, "shares_of_the_highest_filled_state_percent": {"Br 4p": 96, "Cd 4d": 4, "the rest": 1}, "shares_of_the_lowest_empty_state_percent": {"Br 4p": 14, "the rest": 86}}, "structure": {"cell": {"a": 15.291, "b": 12.859, "c": 7.353, "beta": 113.58}, "sites": [["Cs", "4e", 0, 0.1884, 0.25], ["Li", "4e", 0, 0.5787, 0.25], ["Cd", "8f", 0.2403, 0.1053, 0.905], ["Br", "8f", 0.1009, 0.4209, 0.1458], ["Br", "8f", 0.1372, 0.0179, 0.0756], ["Br", "8f", 0.1498, 0.2824, 0.7423]], "relaxed_in": "r²SCAN+rVV10", "starting_structure": "a calculated one from the Alexandria database"}, "ground_state": {"method": "r²SCAN+rVV10", "program": "our DFT code", "energy_above_hull_meV_per_atom": 59, "magnetic_order": "none"}, "notes_on_the_results": {"notes": ["The highest energy at which Cs 5p holds most of the states is −6.29 eV, and the next band begins 2.50 eV above that.", "The rest of the states lies in shells that aren't named, such as most elements' outer s, or in no orbital, as between the atoms. At the conduction-band bottom it is so large that the named shells are a poor description. Most metals' empty p shells aren't projected on, so their neighbours' counts and shares take in part of that weight.", "The remaining notes are on the crystal's structure and ground state.", "The crystal's relaxation moved far from the starting structure."]}, "run_times": {"this_property": ["Our DFT code, r²SCAN+rVV10 single point with density of states (20 atoms, 36 k-points, 324-point k-mesh for the density of states): 68 s on 16 vCPUs (Intel Xeon)."]}}